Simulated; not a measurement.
{"formula": "Na2CdSnS4", "space_group": "I-4", "property": "second-order optical susceptibility", "method": {"name": "r²SCAN perturbation theory to third order, for the electrons at low frequency with the ions held, on the structure from r²SCAN+rVV10", "program": "The DFT code, with our own scripts for the figures over directions", "known_error": "In our tests on 17 crystals with gaps over 1.5 eV in r²SCAN, a main entry was typically 15% from the one measured with infrared light and at worst 3 times it, in NaNO₂, and small entries were far rougher."}, "notes": ["The response has local fields but no excitons, and keeps r²SCAN's own gap, which is about 2.4 eV on its k-mesh, though a mesh can miss the band edges.", "d is half of χ⁽²⁾, in Voigt's notation with x, y and z along a, b and c. Symmetry, and Kleinman's at low frequency, gives the entries that aren't listed, and all change sign in the inverted crystal.", "A powder's d is Kurtz and Perry's root mean square over orientations, which ignores phase matching. The largest d is a size, without its sign.", "Miller's ratio is the powder's d over the cube of the mean linear susceptibility.", "The values leave out spin–orbit coupling.", "The remaining notes are on the crystal's structure and ground state.", "The gap in r²SCAN+rVV10 is typically 20 to 30% too narrow, by our tests."], "values": {"powder_d_pm_per_V": 7.8, "largest_d_with_pump_and_harmonic_polarised_alike_pm_per_V": 10.7, "light_polarised_for_that_d": "at θ = 55° from z and φ = 42° from x", "d_pm_per_V": {"d14": 9.19, "d31": 0.93}, "refractive_indices_for_light_polarised": {"across c": 2.06, "along c": 2.057}, "miller_ratio_pm_per_V": 0.23}, "structure": {"cell": {"a": 6.538, "c": 9.685}, "sites": [["Na", "2a", 0, 0, 0], ["Na", "2c", 0, 0.5, 0.25], ["Cd", "2b", 0, 0, 0.5], ["Sn", "2d", 0, 0.5, 0.75], ["S", "8g", 0.2122, 0.2657, 0.6243]], "relaxed_in": "r²SCAN+rVV10", "starting_structure": "a calculated one from the Materials Project"}, "ground_state": {"method": "r²SCAN+rVV10", "program": "dft", "energy_above_hull_meV_per_atom": 49, "magnetic_order": "none"}, "notes_on_the_results": {"notes": ["The remaining notes are on the crystal's structure and ground state.", "The crystal's relaxation began in space group C2 with 8 atoms in the primitive cell, and ended within 0.03 Å of the higher symmetry of space group I-4."]}, "run_times": {"this_property": ["r²SCAN DFPT Raman tensors and χ⁽²⁾ with their ground state (8 atoms, 4×4×4 k-mesh, 5×5×5 k-mesh for the density and further k-points of its own for the field's response): 2.4 min on 16 vCPUs (AMD EPYC)."]}}